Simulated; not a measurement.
{"formula": "Ba2SiO4", "space_group": "Pnma", "property": "relaxed structure and ground state", "method": {"name": "vdW-DF3-opt2", "program": "VASP 6.6.1", "in_general": "The crystal is relaxed with density functional theory in VASP, a plane-wave PAW code, using vdW-DF3-opt2, a nonlocal van der Waals functional, with spin. DFT starts from a learned potential's guess (PET-MAD or PET-OMat) where that lies near the starting structure, and from the starting structure too where the guess goes far. A few collinear magnetic orders are tried wherever a moment survives, and the relaxation keeps the starting symmetry unless such an order lowers it. All this is at 0 K, for perfectly ordered crystals, without zero-point energy, spin–orbit coupling or a Hubbard U. VASP gives the energies, forces and stresses, and our own optimiser moves the atoms and the cell, with the stress corrected for the finite cutoff."}, "values": {"volume_Å3_per_atom": 15.81, "density_g_per_cm3": 5.5, "formation_energy_eV_per_atom": -3.206, "band_gap_eV": 4.91, "least_direct_gap_eV": 4.91, "magnetic_order": "none"}, "structure": {"cell": {"a": 7.499, "b": 5.778, "c": 10.215}, "sites": [["Ba", "4c", 0.0096, 0.25, 0.194], ["Ba", "4c", 0.3405, 0.25, 0.9152], ["Si", "4c", 0.2719, 0.25, 0.5791], ["O", "4c", 0.1936, 0.25, 0.4271], ["O", "4c", 0.4906, 0.25, 0.585], ["O", "8d", 0.191, 0.0165, 0.6497]], "relaxed_in": "vdW-DF3-opt2", "starting_structure": "a calculated one from the Materials Project", "before_relaxation": {"space_group": "Pnma", "cell": {"a": 7.559, "b": 5.828, "c": 10.284}, "sites": [["Ba", "4c", 0.0081, 0.25, 0.1937], ["Ba", "4c", 0.3398, 0.25, 0.9149], ["Si", "4c", 0.2717, 0.25, 0.5801], ["O", "4c", 0.1927, 0.25, 0.4303], ["O", "4c", 0.4873, 0.25, 0.5839], ["O", "8d", 0.1935, 0.0198, 0.6509]]}}, "notes_on_the_results": {"notes": ["Relaxed Ba₂SiO₄: space group Pnma, 28 atoms in the primitive cell, 15.81 Å³ per atom, 5.50 g/cm³", "Neighbours: Ba1 has 9 O at 2.67 to 3.10 Å. Ba2 has 10 O at 2.62 to 3.23 Å and 1 Si at 3.24 Å [1 more O at 3.56 Å]. Si has 4 O (1 at 1.64, 2 at 1.65 and 1 at 1.66 Å) [SiO₄ tetrahedron, angles 106 to 113°]. O1 has 1 Si at 1.66 Å and 5 Ba at 2.67 to 3.10 Å. O2 has 1 Si at 1.64 Å and 4 Ba (1 at 2.62, 1 at 2.85 and 2 at 3.10 Å). O3 has 1 Si at 1.65 Å and 5 Ba at 2.68 to 3.23 Å. The shortest Ba–Ba distance is 3.78 Å.", "Formation energy: −3.206 eV per atom, from bcc Ba (space group Im-3m), Si (space group Fd-3m) and O₂ molecules.", "Magnetism: no moments survive from a start with parallel spins.", "Band gap (vdW-DF3-opt2): 4.91 eV, direct, at Γ."]}, "run_times": {"this_calculation": ["VASP, vdW-DF3-opt2 single point, 2 runs (28 atoms): 97 s (12 k-points, spin-polarised, light settings) and 2.7 min (48 k-points) on 32 vCPUs.", "The learned potential PET-OMat, finite-difference Hessian to precondition DFT's relaxation (28 atoms): 17 s on 4 vCPUs (Intel Xeon).", "VASP, vdW-DF3-opt2 relaxation (28 atoms, 12 k-points, 3 steps): 3.3 min on 32 vCPUs (AMD EPYC).", "VASP, vdW-DF3-opt2 single point with band energies (28 atoms, 24 k-points, bands at 81 k-points): 7.0 min on 32 vCPUs (AMD EPYC).", "Together these used 7.8 vCPU-hours."]}}